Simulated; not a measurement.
{"formula": "Fe2O3", "space_group": "R-3c", "property": "the bulk modulus, at the volume where the RPA's energy is least", "method": {"name": "the RPA on the bulk modulus, starting from the crystal as relaxed in r²SCAN+U (U = 2.5 eV on Fe)", "program": "VASP 6.6.1; our DFT code", "by_quantity": ["bulk modulus: RPA"], "in_general": "Exact exchange plus correlation in the random-phase approximation (RPA), on r²SCAN's orbitals (usually PBEsol's with Na), at five volumes, without vibrations. The ground state's method gives the curve's shape. Against measurements listed by Goldzak et al. (2022) and Levämäki et al. (2014), it missed on average by 2% for seven simple insulators, 4% for ten nonmagnetic transition metals and 7% for five soft metals. r²SCAN missed by 3, 8 and 6%. VASP gives the exchange and correlation energies, or our DFT code for a soft metal, and the other repeats them only in a separate check. Our own scripts choose the cells, combine and extrapolate the runs, and fit the curve.", "caveats": ["The error is judged from the energies' scatter and their changes with the settings, and from the error of the volume, on which a modulus depends steeply. It leaves out the RPA's own error."]}, "notes": ["VASP calculated the energy by the RPA, with exact exchange, on r²SCAN's orbitals, at 8.30, 9.18, 10.14, 11.21 and 12.39 Å³ per atom. The cell's shape changes as it does under a slight pressure in r²SCAN+U. At each volume, r²SCAN+U relaxed the atoms.", "The error is judged from the energies' scatter and their changes with the settings, and from the error of the volume, on which a modulus depends steeply. It leaves out the RPA's own error. The calculations went as far as 54 k-points, with reduced cutoffs on the finest mesh."], "values": {"bulk_modulus_by_the_RPA_in_GPa": 208}, "structure": {"cell": {"a": 5.048, "c": 13.785}, "sites": [["Fe", "12c", 0, 0, 0.145], ["O", "18e", 0.3055, 0, 0.25]], "relaxed_in": "r²SCAN+U (U = 2.5 eV on Fe)", "starting_structure": "a measured one from the Crystallography Open Database"}, "notes_on_the_results": {"notes": ["Bulk modulus by the RPA: 208 ± 16 GPa, at zero pressure and without vibrations. That is at 10.17 Å³ per atom, where its energy is least.", "From the same cells r²SCAN+U gives 215 GPa, at its own 10.14 Å³ per atom. The two methods' own moduli differ by no more than the error, so this doesn't settle which is the larger.", "At those volumes the RPA's energy lies 311, 76, 0, 59 and 220 meV per atom above the lowest of them, and r²SCAN+U's figures are 311, 73, 0, 63 and 234.", "It was run with spin, in the magnetic order that it was relaxed in. r²SCAN's orbitals give it up to 3.7 μB on an atom at the smallest volume, and 4.0 at the largest.", "r²SCAN+U's curve is scaled and tilted to fit the RPA's energies, which scatter about it by 1.0 meV per atom. The symmetry is kept, so nothing here tests whether the crystal is stable."], "on_the_method": {"uncertainty_of_the_calculation": {"bulk modulus": "16 GPa"}}}, "run_times": {"this_calculation": ["Our DFT code, r²SCAN+U relaxation in a fixed cell, 7 runs (10 atoms, 432 k-points, spin-polarised): from 7 s (1 step) to 19 s (4 steps) on 16 vCPUs, summing to 99 s."]}}